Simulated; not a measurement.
{"property": "adsorption energy", "adsorbate": "HNMe2", "adsorbate_name": "dimethylamine", "adsorbate_formula": "C2H7N", "surface": "bare α-MoO₃(010)", "series": ["Adsorption of ammonia and the methylamines on bare α-MoO₃(010), changing the number of methyl groups", "Adsorption of HNMe2 on bare oxides, changing the oxide"], "definition": "The energy of the slab with one adsorbate, less those of the relaxed clean slab and the free adsorbate, so that a negative one means binding. It has no zero-point, thermal or spin–orbit term.", "method": "Plane-wave PAW DFT, with a dipole correction and Gaussian smearing of 0.01 eV, extrapolated to none. r²SCAN+rVV10 relaxed the slabs at a cutoff of 570 eV with a shifted 2×2 mesh. rev-vdW-DF2, RPBE-D3 and HSE06-D3 are self-consistent single points on those structures, at 510 eV. D3 is the dftd3 library's, with zero damping for RPBE and Becke–Johnson damping for HSE06. The free adsorbate is in a box, at Γ, relaxed from a conformer that the learned potential OrbMol chose. The DFT code's cutoffs are the middle of a smooth edge, and its single points have its search for lower electronic states. Its runs with the adsorbate are spin-polarised, with a free moment. This state may have a partly filled band, so it and the clean slab also had single points with a shifted 4×4 mesh. Those move its energy in r²SCAN+rVV10 only by 0.03 eV (8% of the first value), and the first mesh's values are kept.", "slab": "The slab was cut from the bulk crystal, with one double layer of octahedra, of which the lower Mo and two in three of their O are held. Its cell has 54 O and 18 Mo, and one adsorbate on one side, which is 0.77 per nm².", "search": "The learned potential PET-MAD with D3 proposed poses from 80 starts and 48 further moves. DFT took a few steps in 10 trials, and went on to relax 4. The search was for the whole molecule, and didn't look for its reactions, whose products may lie much lower. Starts were put in contact, so a barrier may lie between the gas and a structure here.", "known_errors": "Against 25 measured energies of small molecules on bare MgO, TiO₂ and ZnO, r²SCAN+rVV10 passed our check. It missed them by 0.12 eV on average (20% of their mean), always binding too strongly, and changes between like cases by 0.08 eV (23%). The other methods' errors in the energies were 9% in rev-vdW-DF2, 17% in RPBE-D3, 24% in HSE06-D3 and 19% in ωB97M-V. In 76 adsorptions of molecules on silicon and, less often, its oxide and nitride, mostly weak ones, the mean differences from our values corrected to CCSD(T) were 8% (0.05 eV) for r²SCAN+rVV10, 10% for rev-vdW-DF2, 12% for ωB97M-V, 15% for RPBE-D3 and 17% for HSE06-D3. In 70 random cases, two searches that were at least as thorough as this one differed by over 0.05 eV in five (by up to 1.2 eV, or about 50%), and in a sixth only one of them found a minimum with the molecule whole. So a lower structure is missed in a few per cent or more. In 25 cases, 1.3 to 2 times the area moved the energy by 0.02 eV on average (1%), and 0.19 at most. In 27 cases on nine crystalline faces, a slab half as thick again moved it by 0.01 eV on average (1%) and 0.08 at most, but on rutile TiO₂(110) the thickness moved it by up to 0.3 eV (12%).", "notes": ["The face's indices are those of the setting Pbnm. The slab is one sheet, which is too thin for a step that removes Mo."], "doubts": ["Some of these results are doubtful; see the notes after them."], "adsorption_energy_eV": {"r²SCAN+rVV10": -0.45, "rev-vdW-DF2": -0.46, "RPBE-D3": -0.41, "HSE06-D3": -0.18}, "agreement": "The 4 functionals agree on the sign. They span 0.28 eV, or 62% of r²SCAN+rVV10's value.", "in_r²SCAN+rVV10": {"geometry": {"about": "A bond here is a distance within 0.4 Å of the sum of two covalent radii, or 0.3 Å with H.", "binding": "No atom of it is within bonding distance of the surface, and it has no ordinary hydrogen bond.", "pair_that_comes_nearest_to_a_bond_ang": {"adsorbate H to surface O": 2.51}, "height_of_its_lowest_C_over_the_outermost_O_ang": 1.83, "its_most_changed_bonds_free_and_adsorbed_ang": {"C–N": [[1.452, 1.436], [1.452, 1.437]], "C–H": [[1.103, 1.09], [1.103, 1.091], [1.092, 1.103], [1.092, 1.101]]}, "largest_move_in_the_slab_but_for_H_ang": {"O": 0.07}, "shortest_distance_to_its_periodic_images_ang": 7.14}, "parts_of_the_energy_eV": {"straining_the_slab": 0.03, "straining_the_adsorbate": 0.08, "joining_the_two_in_those_shapes": -0.56}, "rVV10's_term_within_the_whole_eV": -0.2, "bader_charges_e": {"net_on_the_adsorbate's_atoms": 0.35}, "dipole_of_the_free_adsorbate_debye": 0.97, "shift_of_the_vacuum_level_on_adsorption_eV": -0.83, "moments_muB": {"free_adsorbate": 0.0, "clean_slab": 0.0, "slab_with_the_adsorbate": 0.0, "of_which_on_the_adsorbate_by_hirshfeld": 0.33, "largest_on_an_atom_of_the_slab": {"Mo": -0.04}}, "structure": {"about": "In Å, from the slab's nearest atom, with z along the outward normal.", "cell_ang": [[11.036, 0.0, 0.0], [0.0, 11.71, 0.0], [0.0, 0.0, 27.0]], "adsorbate": ["C -1.89 2.14 1.83", "N -0.87 1.36 2.48", "C 0.47 1.87 2.47", "H -2.87 1.72 2.03", "H -1.86 3.17 2.19", "H -1.75 2.17 0.74", "H -0.94 0.37 2.30", "H 1.12 1.23 3.07", "H 0.48 2.88 2.88", "H 0.89 1.93 1.45"], "nearest_atoms_of_the_slab": ["O 0.00 0.00 0.00", "O 0.00 4.00 0.00", "O -3.70 3.96 0.00", "O -3.68 0.05 0.00", "O -0.02 1.95 -1.83", "O -3.70 1.96 -1.88", "O -1.86 3.84 -2.19", "Mo -0.01 4.13 -1.66", "Mo -0.02 0.20 -1.66", "O 3.64 0.07 0.00", "Mo -3.70 4.12 -1.66", "Mo -3.70 0.21 -1.66", "O -1.85 -0.06 -2.20", "O 3.65 3.95 0.00"]}}, "orbital_levels_from_the_vacuum_eV": {"about": "A thin slab's edges differ from a thick crystal's, and may be those of either face. An empty level within 1.2 eV of the vacuum is left out.", "r²SCAN+rVV10": {"clean_slab_over_the_whole_zone": {"highest_filled": -8.9, "lowest_empty": -6.58}, "free_adsorbate": {"highest_filled": -5.28}, "clean_slab_on_the_mesh": {"highest_filled": -9.01, "lowest_empty": -6.4}, "with_the_adsorbate_on_the_mesh": {"highest_filled": -5.7, "lowest_empty": -5.67, "shares_of_those_on_the_adsorbate": [0.66, 0.31]}}, "HSE06": {"clean_slab_over_the_whole_zone": {"highest_filled": -9.62, "lowest_empty": -6.35}, "free_adsorbate": {"highest_filled": -6.07}, "clean_slab_on_the_mesh": {"highest_filled": -9.74, "lowest_empty": -6.15}, "with_the_adsorbate_on_the_mesh": {"highest_filled": -5.91, "lowest_empty": -5.8, "shares_of_those_on_the_adsorbate": [0.77, 0.2]}}}, "notes_on_the_results": {"doubts": ["With the adsorbate the slab has little or no gap in r²SCAN+rVV10, so the energy may depend more than usual on the cell, the mesh and the functional."]}, "runs_below": "They are those on the slab with its adsorbate, and any that ran out of memory. The references' had like inputs, and are left out with their warnings. The first steps were stopped after six on purpose, which the DFT code can call a failure.", "run_times": ["search for poses with the learned potential PET-MAD-S 1.6.0 and D3 (82 atoms): 1,189 s on 16 vCPUs (AMD EPYC).", "r²SCAN+rVV10 first steps from several poses in the DFT code, 3 runs (82 atoms): 621 to 989 s each on 8 vCPUs (AMD EPYC, Intel Xeon).", "r²SCAN+rVV10 relaxation, 6 runs (82 atoms): 306 to 1,947 s each on 8 vCPUs (AMD EPYC, Intel Xeon).", "r²SCAN+rVV10 single point, 3 runs (82 atoms): 602 to 2,126 s each on 8 vCPUs (AMD EPYC, Intel Xeon).", "run in the DFT code that needed more memory: 1,276 s on 8 vCPUs (Intel Xeon).", "r²SCAN+rVV10 single point (82 atoms): 351 s on 16 vCPUs (AMD EPYC).", "rev-vdW-DF2 and RPBE single points (82 atoms): 680 s on 8 vCPUs (AMD EPYC).", "run in the DFT code that needed more memory: 1,065 s on 16 vCPUs (Intel Xeon).", "HSE06 single point (82 atoms): 971 s on 32 vCPUs (AMD EPYC).", "r²SCAN+rVV10 single point (82 atoms): 739 s on 32 vCPUs (Intel Xeon)."]}